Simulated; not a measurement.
{"series": "Ions by the loss of OMe from SiCl₃₋ₙ(OMe)ₙ, in the gas", "what_changes": "the number of Cl ligands that OMe replaces, n", "about": "These values are gathered from the members' own records, and the series may have further members that aren't given here. A pair of members is compared in the methods that have both. The methods disagree on it if two put it in opposite orders, each by more than any stated margin, and it's otherwise too close to tell if one is within that margin. Signs are counted likewise. A percentage is null where the mean size is within the margin. Agreement between methods doesn't show that they're right.", "quantities": [{"quantity": "the threshold at 0 K of dissociative attachment, with the electron on what is lost, in eV", "methods_and_checks": ["A threshold is the least energy that an electron has to bring for the parts at rest, with no barrier or resonance calculated, and a negative one means that the step gives out energy. Single points in PySCF, in a triple-zeta basis with diffuse functions (quadruple zeta for CCSD(T)), on ωB97X-D3(BJ) structures, with a shared spin–orbit shift and, unless the value is vertical, zero-point energy. A member may never have been made. Each ion has the lowest form that any start reached. Other isomers weren't searched for, and may lie lower. Thresholds of attachment aren't checked against measurements."], "members": [{"member": "e⁻ + SiCl2(OMe) → SiCl2 + OCH3⁻", "ωB97M-V": 1.38, "PBE0-D3(BJ)": 1.62, "r²SCAN-D4": 1.73, "B2GP-PLYP-D3(BJ)": 1.6, "CCSD(T)": 1.52}, {"member": "e⁻ + SiCl(OMe)2 → SiCl(OMe) + OCH3⁻", "ωB97M-V": 1.19, "PBE0-D3(BJ)": 1.44, "r²SCAN-D4": 1.55, "B2GP-PLYP-D3(BJ)": 1.41, "CCSD(T)": 1.34}, {"member": "e⁻ + Si(OMe)3 → Si(OMe)2 + OCH3⁻", "ωB97M-V": 1.14, "PBE0-D3(BJ)": 1.39, "r²SCAN-D4": 1.5, "B2GP-PLYP-D3(BJ)": 1.34, "CCSD(T)": 1.29}], "agreement": {"margin": 0.05, "all methods": {"on_each_member's_sign": {"agree": 3, "disagree": 0}, "on_each_pair's_order": {"agree": 2, "disagree": 0, "too_close_to_tell": 1}}, "PBE0-D3(BJ) against ωB97M-V": {"on_each_member's_sign": {"agree": 3, "disagree": 0}, "on_each_pair's_order": {"agree": 2, "disagree": 0, "too_close_to_tell": 1}, "mean_difference": 0.247, "mean_absolute_difference_as_percent_of_the_mean_size": 19.9, "mean_absolute_difference_in_changes_between_members_as_percent_of_their_mean_size": 4.2}, "r²SCAN-D4 against ωB97M-V": {"on_each_member's_sign": {"agree": 3, "disagree": 0}, "on_each_pair's_order": {"agree": 2, "disagree": 0, "too_close_to_tell": 1}, "mean_difference": 0.357, "mean_absolute_difference_as_percent_of_the_mean_size": 28.8, "mean_absolute_difference_in_changes_between_members_as_percent_of_their_mean_size": 4.2}, "B2GP-PLYP-D3(BJ) against ωB97M-V": {"on_each_member's_sign": {"agree": 3, "disagree": 0}, "on_each_pair's_order": {"agree": 2, "disagree": 0, "too_close_to_tell": 1}, "mean_difference": 0.213, "mean_absolute_difference_as_percent_of_the_mean_size": 17.3, "mean_absolute_difference_in_changes_between_members_as_percent_of_their_mean_size": 8.3}, "CCSD(T) against ωB97M-V": {"on_each_member's_sign": {"agree": 3, "disagree": 0}, "on_each_pair's_order": {"agree": 2, "disagree": 0, "too_close_to_tell": 1}, "mean_difference": 0.147, "mean_absolute_difference_as_percent_of_the_mean_size": 11.9, "mean_absolute_difference_in_changes_between_members_as_percent_of_their_mean_size": 4.2}}}, {"quantity": "the threshold at 0 K of dissociative ionisation, in eV", "methods_and_checks": ["A threshold is the least energy that an electron has to bring for the parts at rest, with no barrier or resonance calculated, and a negative one means that the step gives out energy. Single points in PySCF, in a triple-zeta basis with diffuse functions (quadruple zeta for CCSD(T)), on ωB97X-D3(BJ) structures, with a shared spin–orbit shift and, unless the value is vertical, zero-point energy. A member may never have been made. Each ion has the lowest form that any start reached. Other isomers weren't searched for, and may lie lower. The check that follows covers only the members that are marked as within it. On 16 measured thresholds of dissociative ionisation (of halomethanes, three hydrides and three carbonyls), ωB97M-V is off by a mean of 0.25 eV (2.1%), which passes the limit of 3% that was set beforehand, as do its trends."], "members": [{"member": "e⁻ + SiCl2(OMe) → SiCl2⁺ + OCH3 + 2 e⁻", "ωB97M-V": 12.47, "PBE0-D3(BJ)": 12.46, "r²SCAN-D4": 12.44, "B2GP-PLYP-D3(BJ)": 12.6, "CCSD(T)": 12.69}, {"member": "e⁻ + SiCl(OMe)2 → SiCl(OMe)⁺ + OCH3 + 2 e⁻", "ωB97M-V": 11.81, "PBE0-D3(BJ)": 11.8, "r²SCAN-D4": 11.78, "B2GP-PLYP-D3(BJ)": 11.92, "CCSD(T)": 12.04}, {"member": "e⁻ + Si(OMe)3 → Si(OMe)2⁺ + OCH3 + 2 e⁻", "ωB97M-V": 11.2, "PBE0-D3(BJ)": 11.18, "r²SCAN-D4": 11.16, "B2GP-PLYP-D3(BJ)": 11.27, "CCSD(T)": 11.43}], "agreement": {"margin": 0.05, "all methods": {"on_each_member's_sign": {"agree": 3, "disagree": 0}, "on_each_pair's_order": {"agree": 3, "disagree": 0}}, "PBE0-D3(BJ) against ωB97M-V": {"on_each_member's_sign": {"agree": 3, "disagree": 0}, "on_each_pair's_order": {"agree": 3, "disagree": 0}, "mean_difference": -0.0133, "mean_absolute_difference_as_percent_of_the_mean_size": 0.1, "mean_absolute_difference_in_changes_between_members_as_percent_of_their_mean_size": 0.8}, "r²SCAN-D4 against ωB97M-V": {"on_each_member's_sign": {"agree": 3, "disagree": 0}, "on_each_pair's_order": {"agree": 3, "disagree": 0}, "mean_difference": -0.0333, "mean_absolute_difference_as_percent_of_the_mean_size": 0.3, "mean_absolute_difference_in_changes_between_members_as_percent_of_their_mean_size": 0.8}, "B2GP-PLYP-D3(BJ) against ωB97M-V": {"on_each_member's_sign": {"agree": 3, "disagree": 0}, "on_each_pair's_order": {"agree": 3, "disagree": 0}, "mean_difference": 0.103, "mean_absolute_difference_as_percent_of_the_mean_size": 0.9, "mean_absolute_difference_in_changes_between_members_as_percent_of_their_mean_size": 4.7}, "CCSD(T) against ωB97M-V": {"on_each_member's_sign": {"agree": 3, "disagree": 0}, "on_each_pair's_order": {"agree": 3, "disagree": 0}, "mean_difference": 0.227, "mean_absolute_difference_as_percent_of_the_mean_size": 1.9, "mean_absolute_difference_in_changes_between_members_as_percent_of_their_mean_size": 0.8}}}, {"quantity": "the threshold at 0 K of dissociative attachment, with the electron on what remains, in eV", "methods_and_checks": ["A threshold is the least energy that an electron has to bring for the parts at rest, with no barrier or resonance calculated, and a negative one means that the step gives out energy. Single points in PySCF, in a triple-zeta basis with diffuse functions (quadruple zeta for CCSD(T)), on ωB97X-D3(BJ) structures, with a shared spin–orbit shift and, unless the value is vertical, zero-point energy. A member may never have been made. Each ion has the lowest form that any start reached. Other isomers weren't searched for, and may lie lower. Thresholds of attachment aren't checked against measurements."], "members": [{"member": "e⁻ + SiCl2(OMe) → SiCl2⁻ + OCH3", "ωB97M-V": 1.77, "PBE0-D3(BJ)": 1.7, "r²SCAN-D4": 1.77, "B2GP-PLYP-D3(BJ)": 1.93, "CCSD(T)": 1.9}, {"member": "e⁻ + SiCl(OMe)2 → SiCl(OMe)⁻ + OCH3", "ωB97M-V": 2.33, "PBE0-D3(BJ)": 2.27, "r²SCAN-D4": 2.34, "B2GP-PLYP-D3(BJ)": 2.52, "CCSD(T)": 2.48}], "agreement": {"margin": 0.05, "all methods": {"on_each_member's_sign": {"agree": 2, "disagree": 0}, "on_each_pair's_order": {"agree": 1, "disagree": 0}}, "PBE0-D3(BJ) against ωB97M-V": {"on_each_member's_sign": {"agree": 2, "disagree": 0}, "on_each_pair's_order": {"agree": 1, "disagree": 0}, "mean_difference": -0.065, "mean_absolute_difference_as_percent_of_the_mean_size": 3.2, "mean_absolute_difference_in_changes_between_members_as_percent_of_their_mean_size": 1.8}, "r²SCAN-D4 against ωB97M-V": {"on_each_member's_sign": {"agree": 2, "disagree": 0}, "on_each_pair's_order": {"agree": 1, "disagree": 0}, "mean_difference": 0.005, "mean_absolute_difference_as_percent_of_the_mean_size": 0.2, "mean_absolute_difference_in_changes_between_members_as_percent_of_their_mean_size": 1.8}, "B2GP-PLYP-D3(BJ) against ωB97M-V": {"on_each_member's_sign": {"agree": 2, "disagree": 0}, "on_each_pair's_order": {"agree": 1, "disagree": 0}, "mean_difference": 0.175, "mean_absolute_difference_as_percent_of_the_mean_size": 8.5, "mean_absolute_difference_in_changes_between_members_as_percent_of_their_mean_size": 5.4}, "CCSD(T) against ωB97M-V": {"on_each_member's_sign": {"agree": 2, "disagree": 0}, "on_each_pair's_order": {"agree": 1, "disagree": 0}, "mean_difference": 0.14, "mean_absolute_difference_as_percent_of_the_mean_size": 6.8, "mean_absolute_difference_in_changes_between_members_as_percent_of_their_mean_size": 3.6}}}]}